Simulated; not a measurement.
{"formula": "Nb2NiZn", "space_group": "P4/mmm", "property": "optical response and colour of a metal", "method": {"name": "r²SCAN", "program": "dft", "known_error": "In our tests on 21 metals, its reflectance near 633 nm missed the measured one by 4 percentage points in the median, but by 19 to 28 in copper, TiN and AuAl₂, and in an earlier test by 38 in VN."}, "notes": ["The spectrum is that of independent particles, without local fields or spin–orbit coupling. The free electrons' damping isn't calculated, but taken as 0.1 eV. The transitions between bands are smeared by 0.1 eV, and their lifetimes, which would smooth peaks and dips, are left out.", "A reflectance is a flat surface's at normal incidence, and the colour is that of its mirror reflection in daylight. They and ε are means over polarisations. The film is free-standing and has that mean ε, and the sunlight is AM1.5G. The sphere is far smaller than the wavelength, and a value for a range is a mean over photon energy. The dip is the lowest clear local minimum from 390 to 750 nm, and its place is only rough.", "The lowest plasmon is taken as the first energy at which ε₁ rises through zero with an ε₂ under 2, or under 5 if that zero is sharp. The strongest peak of energy loss can lie far higher. Over 8 eV ε₁ often grazes zero, so the plasmon can be many eV wide, and another zero could have counted. Its energy hasn't been tested against measurement."], "values": {"unscreened_plasma_energy_of_free_electrons_eV": 5.87, "least_unscreened_plasma_energy_over_polarisations_eV": 4.31, "polarisation_of_plasmon_and_onset": "across c", "lowest_plasmon_eV": 15.99, "interband_onset_eV": null, "reflectance_percent": {"450 nm": 54, "550 nm": 51, "633 nm": 53, "650 nm": 52}, "permittivity_at_633_nm": {"ε1": 1.1, "ε2": 19}, "dip_in_reflectance": {"wavelength_nm": 540, "reflectance_percent": 51}, "interband_ε2": {"0.5 eV": 62, "0.75 eV": 47, "1 eV": 38, "1.25 eV": 25, "1.5 eV": 23, "2 eV": 20, "3 eV": 20, "5 eV": 9.6}, "colour_CIELAB": {"L*": 77, "a*": 2, "b*": -1, "C*": 2}, "sunlight_absorbed_by_an_opaque_piece_percent": 38, "daylight_through_a_10_nm_film_percent": 22, "width_of_hyperbolic_range_eV": 0.0, "absorption_of_a_small_sphere_in_water_um2_per_um3": {"400 to 700 nm": 12, "700 to 1350 nm": 5.2}, "mean_interband_ε2_from_800_to_2500_nm": 37}, "structure": {"cell": {"a": 2.782, "c": 7.725}, "sites": [["Nb", "2g", 0, 0, 0.2375], ["Ni", "1c", 0.5, 0.5, 0], ["Zn", "1d", 0.5, 0.5, 0.5]], "relaxed_in": "r²SCAN", "starting_structure": "a calculated one from the Alexandria database"}, "ground_state": {"method": "r²SCAN", "program": "dft", "energy_above_hull_meV_per_atom": 102, "magnetic_order": "none"}, "notes_on_the_results": {"notes": ["The free electrons' plasma energy is 5.87 eV (6.5 across c and 4.3 along c). The plasmon is given for light polarised across c, where the crystal conducts best. That polarisation's ε₁ first rises through zero at 2.24 eV, but with an ε₂ of 19 that is too damped to count as a plasmon. The lowest zero that is sharp, or has little loss, is the plasmon at 15.99 eV.", "Up to 8 eV, the mean ε₂ of the transitions between bands has a local peak of 7.5 at 6.9 eV. For light polarised across c, the ε₂ of the transitions between bands is already over 1 at 0.3 eV, the lowest energy that is looked at, so no onset is given. A clear window, in which it stays under 1 just above the plasmon, is looked for only where the plasmon lies under 5 eV.", "At 633 nm, by axis, ε is −1.7 + 21i across c and 6.7 + 16i along c. Depending on the polarisation, it reflects 56% across c and 45% along c, a contrast of 11 points.", "The absorption of a small sphere of it in water has no strong, clear peak between 0.5 and 5 eV, but rises to 55 μm² per μm³ by 5 eV. The sphere's plasmon needs ε₁ near −3.5 and a small ε₂.", "From 2.85 eV to 3.41 eV, ε₁ is negative for one polarisation and positive for another, and that is the widest of several such stretches. But to count as hyperbolic it has to be larger in size than ε₂ in both, and no such range is 0.05 eV wide. Within that stretch it comes nearest at 3.12 eV, where ε is −2.3 + 23i across c and 1.6 + 16i along c."]}, "run_times": {"this_property": ["r²SCAN single point with independent-particle optics (4 atoms, 968 k-points, 484-point k-mesh for the optics, 64 bands, k·p interpolation between the k-points): 40 s on 4 vCPUs (Intel Xeon)."]}}